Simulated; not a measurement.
{"formula": "CaZn2Si2O7·H2O", "space_group": "Aea2", "property": "elastic stiffness", "method": {"name": "r²SCAN, from the stresses under strains of about 1% with the atoms relaxed, at 0 K", "program": "dft", "known_error": "In our tests of r²SCAN on semiconductors and insulators without moments, the bulk modulus was typically 6% from the measured one (167 crystals), and the shear modulus 4%, mostly too high (57)."}, "notes": ["The constants are the independent ones, in Voigt's notation, with x along a and y in the plane of a and b.", "The first three moduli are a polycrystal's, as Hill's means of Reuss's and Voigt's bounds, and they give the sound speeds and the Debye temperature. The hydrostatic bulk modulus is a single crystal's, in the limit of zero pressure. The minimum conductivity is Cahill's estimate of what vibrations alone would carry in the same solid fully disordered, at high temperature, and isn't the crystal's.", "An elastically stable crystal can still have unstable vibrations.", "The remaining notes are on the crystal's structure and ground state.", "The gap in r²SCAN is typically 20 to 30% too narrow, by our tests."], "structure": {"cell": {"a": 12.492, "b": 6.292, "c": 8.537}, "sites": [["Ca", "4a", 0, 0, 0], ["Zn", "8b", 0.2472, 0.2421, 0.3824], ["H", "8b", 0.0469, 0.421, 0.8392], ["Si", "8b", 0.1183, 0.0038, 0.6227], ["O", "4a", 0, 0, 0.2684], ["O", "4a", 0, 0, 0.7133], ["O", "8b", 0.122, 0.3014, 0.0042], ["O", "8b", 0.128, 0.2243, 0.5272], ["O", "8b", 0.2069, 0.4936, 0.2628]], "relaxed_in": "r²SCAN", "starting_structure": "a measured one from the Crystallography Open Database"}, "values": {"bulk_modulus_GPa": 101, "shear_modulus_GPa": 42.4, "young_modulus_GPa": 112, "poisson_ratio": 0.32, "elastically_stable": true, "elastic_constants_GPa": {"C11": 149, "C12": 63.3, "C13": 75.8, "C22": 158, "C23": 81.3, "C33": 170, "C44": 42.2, "C55": 48.1, "C66": 37.1}, "density_g_per_cm3": 3.53, "hydrostatic_bulk_modulus_GPa": 101, "bulk_modulus_bounds_GPa": [101, 102], "shear_modulus_bounds_GPa": [42.2, 42.6], "universal_anisotropy_index": 0.06, "bulk_over_shear_modulus": 2.39, "young_moduli_along_x_y_z_GPa": [109, 113, 113], "linear_compressibilities_along_x_y_z_per_TPa": [4.0, 3.45, 2.45], "longitudinal_sound_speed_km_per_s": 6.69, "transverse_sound_speed_km_per_s": 3.46, "mean_sound_speed_km_per_s": 3.88, "debye_temperature_K": 516, "minimum_lattice_thermal_conductivity_W_per_m_K": 1.5}, "measured": ["Measured on CaZn2Si2O7(H2O) (junitoite): density 3.5 g/cm³ (specific gravity of mineral).", "Measured on CaZn2Si2O7(H2O) (junitoite): density 3.5 g/cm³.", "Measured on CaZn2Si2O7(H2O) (junitoite, Ama2): density 3.516 g/cm³ (single crystal, calculated from X-ray cell)."], "ground_state": {"method": "r²SCAN", "program": "dft", "energy_above_hull_meV_per_atom": 2, "magnetic_order": "none"}, "run_times": {"this_property": ["r²SCAN relaxation in a fixed cell for the elastic constants, 7 runs (30 atoms, 64 k-points): from 26 s (3 steps) to 70 s (5 steps) on 16 vCPUs (Intel Xeon), summing to 6.0 min."]}}